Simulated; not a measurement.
{"formula": "K2Ti3Cl9", "space_group": "P-1", "property": "Bader charges", "method": {"name": "r²SCAN+U+rVV10 (U = 1.4 eV on Ti), with Bader's analysis of the density", "program": "our DFT code", "known_error": "In our tests on over 100 crystals, our DFT code's and VASP's mean charges of an element differed by 0.01 e in the median, and by about 0.3 e at most, in perchlorates, where our DFT code's match a calculation with all the electrons."}, "notes": ["Sites are numbered by element in the order of the structure's list, and are given only where an element's atoms differ by 0.05 e or more.", "A Bader charge is not an oxidation state: in a salt it's usually smaller, and in an alloy it also counts how the atoms share the space.", "Our own script averages the atoms' charges, and gives any maximum of the density on a bond between two like atoms of a non-metal or metalloid to those atoms.", "The remaining notes are on the crystal's structure and ground state.", "In our tests on five chlorides and bromides, the gap in r²SCAN with a U was up to 1.5 eV too narrow.", "r²SCAN+U+rVV10 can choose the wrong magnetic order, or give one to a crystal that really has none.", "With a U, an order of the d orbitals can distort a crystal far more than it really does."], "structure": {"cell": {"a": 9.349, "b": 9.72, "c": 9.869, "alpha": 61.67, "beta": 65.65, "gamma": 74.76}, "sites": [["K", "2i", 0.1675, 0.1838, 0.2655], ["K", "2i", 0.2101, 0.8546, 0.9391], ["Ti", "2i", 0.3339, 0.7327, 0.5522], ["Ti", "2i", 0.34, 0.3357, 0.7277], ["Ti", "2i", 0.3408, 0.515, 0.3358], ["Cl", "2i", 0.147, 0.157, 0.9807], ["Cl", "2i", 0.1662, 0.5529, 0.7959], ["Cl", "2i", 0.1685, 0.948, 0.6078], ["Cl", "2i", 0.1734, 0.3447, 0.5854], ["Cl", "2i", 0.1844, 0.7422, 0.3921], ["Cl", "2i", 0.1973, 0.5195, 0.185], ["Cl", "2i", 0.4794, 0.3072, 0.9073], ["Cl", "2i", 0.4906, 0.0943, 0.6976], ["Cl", "2i", 0.4943, 0.715, 0.7061]], "relaxed_in": "r²SCAN+U+rVV10 (U = 1.4 eV on Ti)", "starting_structure": "a calculated one from the Alexandria database"}, "values": {"mean_charges_e": {"K": 0.87, "Ti": 1.57, "Cl": -0.72}, "charges_of_unlike_sites_e": {"Ti1": 1.64, "Ti2": 1.37, "Ti3": 1.68, "Cl1": -0.77, "Cl2": -0.7, "Cl3": -0.72, "Cl4": -0.68, "Cl5": -0.71, "Cl6": -0.69, "Cl7": -0.73, "Cl8": -0.72, "Cl9": -0.72}, "mean_basin_volumes_Å3": {"K": 21.5, "Ti": 12.4, "Cl": 30.6}}, "ground_state": {"method": "r²SCAN+U+rVV10", "program": "our DFT code", "energy_above_hull_meV_per_atom": 117, "magnetic_order": "antiferromagnetic"}, "notes_on_the_results": {"notes": ["The remaining notes are on the crystal's structure and ground state.", "The crystal's relaxation began in space group C2/m with 28 atoms in the primitive cell, and didn't keep that symmetry."]}, "run_times": {"this_property": ["Our DFT code, r²SCAN+U+rVV10 single point with Bader charges (56 atoms, 32 k-points, spin-polarised): 11 min on 16 vCPUs (Intel Xeon)."]}}